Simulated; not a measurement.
{"formula": "Co3Al2Si3O12", "space_group": "Ia-3d", "property": "the elastic constants, and the bulk, shear and Young's moduli", "method": {"name": "small strains, starting from the crystal as relaxed in LAK", "program": "VASP 6.6.1", "run_in": "LAK", "as_run": ["VASP strained the relaxed crystal, in LAK."], "in_general": "The cell is strained slightly along each independent direction, its atoms are relaxed, and the elastic constants are read from the stresses, in the ground state's own method and magnetic order. The moduli are Hill's means for a dense polycrystal at 0 K. They say how a perfect crystal gives at first, and nothing of when it yields or breaks. Our DFT code, VASP or ABINIT gives the forces and stresses, and our own scripts fit the constants to them. Outside our DFT code they also relax the atoms, and they correct VASP's stress for its cutoff."}, "notes": ["VASP strained the relaxed crystal, in LAK."], "structure": {"cell": {"a": 11.506}, "sites": [["Co", "24c", 0.125, 0, 0.25], ["Al", "16a", 0, 0, 0], ["Si", "24d", 0.375, 0, 0.25], ["O", "96h", 0.0341, 0.0503, 0.653]], "relaxed_in": "LAK", "starting_structure": "a measured one from the Crystallography Open Database"}, "values": {"bulk_modulus_in_GPa": 185, "shear_modulus_in_GPa": 95, "Young's_modulus_in_GPa": 244}, "notes_on_the_results": {"notes": ["Elastic constants in GPa (atoms relaxed under strains of about 1%): C₁₁ = 318, C₁₂ = 119, C₄₄ = 92.2.", "A polycrystal, by Hill's mean: bulk modulus 185 GPa, shear modulus 95.1 GPa, Young's modulus 244 GPa, Poisson's ratio 0.28."]}, "run_times": {"this_calculation": ["The learned potential PET-OMat, finite-difference Hessian to precondition DFT's relaxation, 3 runs (80 atoms): 14 to 22 s each on 4 vCPUs (Intel Xeon), summing to 57 s.", "VASP, LAK relaxation in a fixed cell for the elastic constants, 2 runs (80 atoms, 3×3×3 k-mesh, spin-polarised): 2.1 h (6 steps) and 2.7 h (8 steps) on 32 vCPUs.", "VASP, LAK relaxation in a fixed cell for the elastic constants (80 atoms, 3×3×3 k-mesh, spin-polarised, 2 steps): 58 min on 16 vCPUs (AMD EPYC).", "Together these used 171 vCPU-hours."]}}